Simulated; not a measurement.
{"formula": "Sr2AgIn6", "space_group": "C2/m", "property": "plasma frequency and Fermi velocity", "method": {"name": "r²SCAN", "program": "The DFT code and BoltzTraP2 26.3.1", "known_error": "In our tests on 28 metals, its plasma frequencies missed the measured ones by 13% in the median and were mostly too high, most of all in the magnets Fe and FeSn, at 1.7 and 2.6 times the measured."}, "notes": ["BoltzTraP2 interpolated the bands from 1692 irreducible k-points. The sums over the Fermi surface are at 300 K, without spin–orbit coupling. The plasma frequency is Drude's, unscreened. All electrons are taken to have one mean free path λ, which isn't calculated. Correlations that make electrons heavier are left out."], "caution": "The crystal's structure or ground state is in some doubt; see the notes after the results.", "structure": {"cell": {"a": 11.487, "b": 6.594, "c": 6.812, "beta": 106.58}, "sites": [["Sr", "4i", 0.3527, 0, 0.1498], ["Ag", "2a", 0, 0, 0], ["In", "4i", 0.1185, 0, 0.6858], ["In", "8j", 0.1331, 0.2694, 0.3265]], "relaxed_in": "r²SCAN", "starting_structure": "a calculated one from the Alexandria database"}, "values": {"plasma_frequency_eV": 4.88, "rms_fermi_velocity_1e5_m_per_s": 8.81, "resistivity_times_mean_free_path_1e-16_ohm_m2": 19.1, "lowest_plasma_frequency_eV": 4.27, "highest_plasma_frequency_eV": 5.27, "resistivity_times_mean_free_path_along_best_axis_1e-16_ohm_m2": 17.2, "resistivity_times_mean_free_path_along_worst_axis_1e-16_ohm_m2": 22.4}, "ground_state": {"method": "r²SCAN", "program": "dft", "energy_above_hull_meV_per_atom": 65, "magnetic_order": "none"}, "notes_on_the_results": {"notes": ["The plasma frequency is 5.27 eV along b, 5.05 at 3° from a and 4.27 at 3° from the normal to the ab plane, with a root mean square of 4.88. On their own k-mesh, these sums have 0.32 states per eV and atom at the Fermi level.", "The resistivity times λ is 17.2 × 10⁻¹⁶ Ω m² along b, 18.4 at 4° from the normal to the bc plane and 22.4 at 4° from c, with a harmonic mean of 19.1.", "The remaining notes are on the crystal's structure and ground state.", "Another structure of this formula, one from Alexandria in space group P-3m1, lies 21 meV per atom below the crystal."]}, "run_times": {"this_property": ["r²SCAN single point with band energies, 7 runs (9 atoms, 180 k-points): from 14 s (bands at 88 k-points) to 85 s (bands at 1,692 k-points) on 16 vCPUs (Intel Xeon), summing to 3.8 min.", "BoltzTraP2, band interpolation and Boltzmann transport, 4 runs (9 atoms): from 5 s (5 bands, 88 irreducible k-points) to 16 s (6 bands, 1,692 irreducible k-points) on 4 vCPUs, summing to 36 s.", "Together these used 63 vCPU-minutes."]}}